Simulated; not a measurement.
{"title": "Diffusion of Ru through Ti, by vacancies", "series": ["Guests in Ti, on the host's site", "Ru in elemental metals, on the host's site"], "method": "Plane-wave PAW DFT in our DFT code, in a neutral periodic cell of the ideal crystal, of fixed size, at 0 K, with no zero-point energy or spin–orbit coupling. The learned potential PET-OMat-S 1.0 proposed starting structures, and gives none of the values. r²SCAN relaxed them with quicker settings: a 2×2×2 k-mesh, a smearing of 0.2 eV, coarser grids, larger cores for a host's late metals, and plane waves that fade out around 390 eV. r²SCAN's energies are single points at those structures, on a 6×6×5 mesh (interpolated from a coarser one) with that cutoff at 450 eV and a search for lower electronic and magnetic states, and are extrapolated from a smearing of 0.1 eV to none. PBEsol, RPBE and optB86b-vdW gave single points on the coarse mesh, with spin only where r²SCAN has moments and with those structures stretched to each one's own lattice, and take r²SCAN's correction for the mesh. As a second code, VASP repeated r²SCAN's single points on the coarse mesh, at 600 eV and with its own PAW datasets, and takes the same correction. It's left out where its run seems to have lost the guest's moment, or didn't converge.", "search": "The potential found 14 forms and tried 94 paths between them. r²SCAN then made 12 relaxations, screened the saddles that could matter by single points, and made 4 climbing-image elastic bands, from bent starts. No saddle's vibrations were calculated. The search allows one vacancy, within 5.2 Å of the guest, and at most one host atom on a wrong site, so it leaves out clusters of vacancies. This is diffusion through the perfect lattice, while in a real film grain boundaries are often much faster.", "definitions": "The migration barrier is the highest saddle of the lowest path found on which the guest can travel without end, over the defect's lowest form. The pair has to travel as a whole, so the vacancy must also get round the guest, or leave it and come back. A binding energy is positive where the two attract. The activation energies are the highest saddle over the lone guest on its site, with and without the cost of making the vacancy, and hold at low temperature while few guests are paired. But where a vacancy costs less than the binding energy, most guests on these sites are paired in equilibrium, so the one with equilibrium vacancies counts from the pair, and equals the migration barrier. Clusters aren't allowed for. A guest that prefers another sort of site has to pay that difference too. A removed host atom joins the host. A relaxation volume is by how much the defect would swell the crystal at a fixed shape (which the bulk modulus also assumes), and directions are on the conventional cell's three axes.", "known_errors": "Against measurements, the main method's activation energies were 7% off on average (0.23 eV, and at worst 32% too low, for Pt in Pt) for self-diffusion in 9 metals, and 6% off on average (0.22 eV, and at worst 17% too high, for Al in Zr) for 14 solutes in Ni, W, Ti and Zr. Differences between guests in one host were off by 0.28 eV, which is 74% of their mean size, and 10 of the 11 over 0.3 eV had the right sign. That misses our mark for the differences. The barrier wasn't checked apart from the other terms. In tests, a final mesh 1.6 times as dense moved 9 barriers by 0.01 eV on average (0.4% of their size, and 0.03 eV at most), and 21 vacancies' formation energies by 0.03 eV on average (1.4% of their size, and 0.13 eV at most). Cells of twice the size moved 14 barriers by 0.09 eV on average (3.0% of their size, and 0.39 eV at most), and 12 vacancies' formation energies by 0.07 eV on average (2.3% of their size, and 0.29 eV at most). VASP in our DFT code's place moved 7 barriers by 0.01 eV on average (0.3% of their size, and 0.02 eV at most), and 4 vacancies' formation energies by 0.01 eV on average (0.3% of their size, and 0.02 eV at most). The search can miss a lower path or form. Of 53 routes that a test searched again, twice as hard and with other potentials, 4 ended with a saddle or a resting form over 0.1 eV lower, and 2 with one that much higher, by up to 23% of the barrier. Binding energies are less sure in proportion. The denser mesh moved 7 of them by 0.03 eV on average (9% of their size, and 0.06 eV at most), and the larger cells moved 10 by 0.04 eV (10%, and 0.14 eV at most).", "doubts": ["Some of these results are doubtful; see the notes after them."], "host": {"name": "Ti", "structure": "hexagonal close-packed", "space_group": "P6_3/mmc (194)", "r²SCAN lattice constants, Å": [2.936, 2.936, 4.639], "r²SCAN bulk modulus, GPa": 117, "supercell": "96 sites, at least 11.74 Å from their images"}, "values": {"migration barrier, eV": {"r²SCAN": 0.74, "PBEsol": 0.7, "RPBE": 0.65, "optB86b-vdW": 0.67}, "vacancy's formation energy, eV": {"r²SCAN": 2.34, "PBEsol": 2.22, "RPBE": 2.08, "optB86b-vdW": 2.18, "r²SCAN in VASP": 2.32}, "activation energy with equilibrium vacancies, eV": {"r²SCAN": 2.8, "PBEsol": 2.65, "RPBE": 2.53, "optB86b-vdW": 2.6, "r²SCAN in VASP": 2.8}, "binding energy of the lowest pair, eV": {"r²SCAN": 0.28, "PBEsol": 0.27, "RPBE": 0.21, "optB86b-vdW": 0.25}, "activation energy at a fixed concentration of vacancies, eV": {"r²SCAN": 0.47, "PBEsol": 0.44, "RPBE": 0.44, "optB86b-vdW": 0.42, "r²SCAN in VASP": 0.48}, "r²SCAN binding energy of a pair 5.05 Å apart, partly with the quicker settings, eV": -0.01, "the path's highest hop that moves the guest": {"in which": "the guest moves 2.9 Å", "its top over the lowest pair, eV": {"r²SCAN": 0.74, "PBEsol": 0.7, "RPBE": 0.65, "optB86b-vdW": 0.67}}, "directions": "That barrier is for travel within the (0 0 1) plane or any equivalent. No way in all three dimensions was established. A vacancy that goes further than 5.2 Å from the guest wasn't tried, and might open more directions at that barrier.", "agreement": "r²SCAN, PBEsol, RPBE and optB86b-vdW put the migration barrier from 0.65 to 0.74 eV, a spread of 12% of r²SCAN's value."}, "rates": {"about": "Each is log₁₀ of a rate in s⁻¹, as ν exp(−E/kT) with that functional's energy. ν is 2 THz, the frequency in a sine-shaped well of the limiting hop's r²SCAN height, length and mass. That leaves out the entropy and the number of equivalent hops, which can add two or more decades, and an error of 0.1 eV is 0.75 decades at 400 °C.", "one pair's passages over the highest saddle": {"100 °C": {"r²SCAN": 2.3, "PBEsol": 2.8, "RPBE": 3.5, "optB86b-vdW": 3.2}, "400 °C": {"r²SCAN": 6.7, "PBEsol": 7.0, "RPBE": 7.4, "optB86b-vdW": 7.2}, "800 °C": {"r²SCAN": 8.8, "PBEsol": 9.0, "RPBE": 9.2, "optB86b-vdW": 9.1}}, "one guest atom's, with equilibrium vacancies": {"100 °C": {"r²SCAN": -25.6, "PBEsol": -23.6, "RPBE": -21.8, "optB86b-vdW": -22.8}, "400 °C": {"r²SCAN": -8.7, "PBEsol": -7.6, "RPBE": -6.6, "optB86b-vdW": -7.2}, "800 °C": {"r²SCAN": -0.9, "PBEsol": -0.2, "RPBE": 0.4, "optB86b-vdW": 0.1}}}, "the lowest form, in r²SCAN": {"form": "The guest is on a site of Ti, 0.5 Å from its centre. Empty site: Ti (3.2 Å from the guest).", "guest's nearest atoms' distances, Å": {"Ti": [2.57, 2.58, 2.64, 2.64, 2.7, 2.71, 3.04, 3.04, 3.09, 3.09, 3.16]}, "guest's moment, μB": 0.0, "relaxation volume, Å³": -12.4, "atoms around the guest (x y z from it, Å)": "Ti -1.06 2.34 0.01; Ti -2.56 -0.25 0.01; Ti 0.62 1.34 2.18; Ti -0.86 -1.21 2.18; Ti -0.98 -1.12 -2.26; Ti 0.48 1.41 -2.26; Ti 1.64 -2.55 0.16; Ti 3.04 -0.14 0.15; Ti -1.09 -2.89 -0.03; Ti 1.96 2.39 -0.03; Ti 1.88 -1.09 -2.29"}, "the highest saddle, in r²SCAN": {"on a hop in which": "the guest moves 2.9 Å", "guest's nearest atoms' distances, Å": {"Ti": [2.28, 2.78, 2.79, 2.8, 2.82, 2.84]}, "guest's moment, μB": 0.0, "relaxation volume, Å³": -13.4, "atoms around the guest (x y z from it, Å)": "Ti 0.22 2.27 -0.01; Ti 0.20 -2.77 -0.01; Ti 0.26 -1.40 2.40; Ti 0.26 -1.40 -2.42; Ti -1.19 1.16 2.28; Ti -1.19 1.16 -2.30; Ti 1.71 1.19 2.27; Ti 1.72 1.19 -2.30; Ti -2.66 1.89 -0.01"}, "path": {"about": "Energies here are r²SCAN's with the quicker settings, over form A, which is the lowest with the final ones. These hops can be repeated without end, and each round advances the guest by 2.94 Å along [1 1 0] on average.", "forms": {"A": {"energy, eV": 0.0, "form": "The guest is on a site of Ti, 0.5 Å from its centre. Empty site: Ti (3.2 Å from the guest)."}, "B": {"energy, eV": 0.1, "form": "The guest is on a site of Ti, 0.64 Å from its centre. Empty site: Ti (3.5 Å from the guest)."}, "C": {"energy, eV": 0.06, "form": "The guest is on a site of Ti, 0.47 Å from its centre. Empty site: Ti (3.0 Å from the guest)."}}, "hops": [{"from": "A", "to": "B", "in which": "an atom of Ti moves 2.5 Å", "top, eV": 0.22}, {"from": "B", "to": "C", "in which": "an atom of Ti moves 2.23 Å", "top, eV": 0.17}, {"from": "C", "to": "C", "in which": "the guest moves 2.9 Å", "top, eV": 0.75}, {"from": "C", "to": "B", "in which": "an atom of Ti moves 2.23 Å", "top, eV": 0.17}, {"from": "B", "to": "A", "in which": "an atom of Ti moves 2.5 Å", "top, eV": 0.22}]}, "notes_on_the_results": {"doubts": ["The search stopped with hops still untried that might give a lower path."]}, "run_times": ["r²SCAN relaxation of the perfect supercell, in our DFT code (96 atoms): 96 s on 16 vCPUs (AMD EPYC).", "r²SCAN single points at the full cutoff, on the fine mesh with a search for lower electronic states, and on the coarse mesh, in our DFT code, 6 runs (95 to 96 atoms): 703 to 4,361 s each on 16 vCPUs (AMD EPYC, Intel Xeon).", "single points in PBEsol, RPBE, optB86b-vdW, in our DFT code, 4 runs (95 to 96 atoms): 150 to 2,543 s each on 8 vCPUs (AMD EPYC, Intel Xeon).", "relaxations of a reference crystal or molecule in each functional, in our DFT code, 4 runs (2 atoms): 6 to 13 s each on 8 vCPUs (AMD EPYC).", "a search for forms and paths with the learned potential PET-OMat-S 1.0, which only proposes structures (95 atoms): 697 s on 8 vCPUs (Intel Xeon).", "a stretch of the search for the lowest path, which is many r²SCAN relaxations and elastic bands, in our DFT code, 5 runs (95 atoms): 2,481 to 6,782 s each on 16 vCPUs (AMD EPYC).", "a search for single sites' forms with the learned potential PET-OMat-S 1.0, which only proposes structures, 2 runs (95 to 96 atoms): 112 to 142 s each on 4 vCPUs (AMD EPYC).", "r²SCAN relaxations of one site, in our DFT code, 2 runs (95 to 96 atoms): 255 to 765 s each on 8 vCPUs (AMD EPYC)."]}